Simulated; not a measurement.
{"formula": "NbOIBr2", "space_group": "C2", "property": "band gap", "method": {"name": "HSE06, without phonons or spin–orbit coupling, but for the values that name the coupling", "program": "dft", "known_error": "We have no test on such crystals, and in our tests on other compounds of early transition metals HSE06 was usually wider than the measured gap, mostly an edge of absorption, by 0.4 to 1.0 eV."}, "notes": ["HSE06's band edges were sought on its k-mesh, at points where the ground state's bands lie at or near their edges, and where its own levels pointed to a narrower gap. So a place that symmetry doesn't fix is usually taken from those bands, and is only rough.", "The change that spin–orbit coupling makes to the gap is from HSE06 made self-consistent with it.", "Coordinates of k are in the reciprocal axes of the conventional cell."], "values": {"band_gap_eV": 1.96, "gap_type": "indirect, but nearly direct", "valence_top_at": "zone-boundary point k = (1, 0, 0)", "conduction_bottom_at": "near k = (1, 0.11, 0)", "least_direct_gap_eV": 1.98, "least_direct_gap_at": "zone-boundary point k = (1, 0, 0)", "band_gap_with_spin_orbit_eV": 1.86, "least_direct_gap_with_spin_orbit_eV": 1.87}, "structure": {"cell": {"a": 13.586, "b": 3.889, "c": 11.761, "beta": 117.07}, "sites": [["Nb", "4c", 0.1156, 0, 0.1886], ["O", "4c", 0.1063, 0.5385, 0.1769], ["I", "4c", 0.0987, 0.044, 0.4045], ["Br", "4c", 0.1045, 0.0531, 0.9526], ["Br", "4c", 0.1837, 0.5468, 0.7273]], "relaxed_in": "r²SCAN+rVV10", "starting_structure": "a calculated one from the Open Quantum Materials Database"}, "ground_state": {"method": "r²SCAN+rVV10", "program": "dft", "energy_above_hull_meV_per_atom": 0, "band_gap_eV": 1.42, "band_gap_with_spin_orbit_eV": 1.32, "magnetic_order": "none"}, "notes_on_the_results": {"notes": ["At their nearest, the two edges' k-points lie 0.18 Å⁻¹ apart."]}, "run_times": {"this_property": ["HSE06 single point with band energies, 2 runs (10 atoms): 14 s (54 k-points, bands at 4 k-points) and 14 s (24 k-points, bands at 2 k-points) on 16 vCPUs.", "HSE06+SOC single point with band energies (10 atoms, 24 k-points, bands at 2 k-points): 3.8 min on 16 vCPUs (Intel Xeon).", "Together these used 69 vCPU-minutes."]}}